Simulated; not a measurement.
{"series": "Loss of OtBu from Sc(OtBu)Z2 as a radical, in the gas", "what_changes": "the ligand Z, which stays", "about": "These values are gathered from the members' own records, and the series may have further members that aren't given here. A pair of members is compared in the methods that have both. The methods disagree on it if two put it in opposite orders, each by more than any stated margin, and it's otherwise too close to tell if one is within that margin. Signs are counted likewise. A percentage is null where the mean size is within the margin. Agreement between methods doesn't show that they're right.", "quantities": [{"quantity": "the reaction's enthalpy at 298 K, in kJ/mol", "methods_and_checks": ["Single points, in Gaussian bases, on PBE0-D3(BJ) structures, with shared vibrational and spin–orbit terms. CCSD(T) is in a triple-zeta basis, with MP2's correction to quadruple zeta. A member may never have been made. The check that follows covers only the members that are marked as within it. On 30 measured transition metals' bond enthalpies (nearly all to F, Cl or methyl, and none of them to Zr or Hf), ωB97M-V is off by a mean of 18 kJ/mol (4.8%), and passes the marks that were set beforehand."], "members": [{"member": "ScCp2(OtBu) (Z = Cp)", "note": "ωB97M-V's reaction energy is 29 kJ/mol below CCSD(T)'s 483 (both electronic), so the main value is unsure.", "ωB97M-V": 440.2, "PBE0-D3(BJ)": 426.0, "r²SCAN-D4": 433.0, "ωB97M(2)": 461.0, "CCSD(T)": 469.6}, {"member": "ScCl2(OtBu) (Z = Cl)", "note": "ωB97M-V's reaction energy is 29 kJ/mol below CCSD(T)'s 528 (both electronic), so the main value is unsure.", "ωB97M-V": 488.5, "PBE0-D3(BJ)": 480.6, "r²SCAN-D4": 483.5, "ωB97M(2)": 504.6, "CCSD(T)": 517.9}, {"member": "Sc(OtBu)3 (Z = OtBu, tert-butoxo)", "ωB97M-V": 479.4, "PBE0-D3(BJ)": 460.1, "r²SCAN-D4": 458.7, "ωB97M(2)": 478.3, "CCSD(T)": 497.4}], "agreement": {"margin": 4.0, "all methods": {"on_each_member's_sign": {"agree": 3, "disagree": 0}, "on_each_pair's_order": {"agree": 3, "disagree": 0}}, "PBE0-D3(BJ) against ωB97M-V": {"on_each_member's_sign": {"agree": 3, "disagree": 0}, "on_each_pair's_order": {"agree": 3, "disagree": 0}, "mean_difference": -13.8, "mean_absolute_difference_as_percent_of_the_mean_size": 2.9, "mean_absolute_difference_in_changes_between_members_as_percent_of_their_mean_size": 23.6}, "r²SCAN-D4 against ωB97M-V": {"on_each_member's_sign": {"agree": 3, "disagree": 0}, "on_each_pair's_order": {"agree": 3, "disagree": 0}, "mean_difference": -11.0, "mean_absolute_difference_as_percent_of_the_mean_size": 2.3, "mean_absolute_difference_in_changes_between_members_as_percent_of_their_mean_size": 32.5}, "ωB97M(2) against ωB97M-V": {"on_each_member's_sign": {"agree": 3, "disagree": 0}, "on_each_pair's_order": {"agree": 3, "disagree": 0}, "mean_difference": 11.9, "mean_absolute_difference_as_percent_of_the_mean_size": 2.7, "mean_absolute_difference_in_changes_between_members_as_percent_of_their_mean_size": 45.3}, "CCSD(T) against ωB97M-V": {"on_each_member's_sign": {"agree": 3, "disagree": 0}, "on_each_pair's_order": {"agree": 3, "disagree": 0}, "mean_difference": 25.6, "mean_absolute_difference_as_percent_of_the_mean_size": 5.5, "mean_absolute_difference_in_changes_between_members_as_percent_of_their_mean_size": 23.6}}}, {"quantity": "the length of the bond that breaks, in Å", "methods_and_checks": ["Relaxed in PBE0-D3(BJ), in the DFT code. On 33 measured gas-phase bond lengths, PBE0-D3(BJ) is off by a mean of 0.009 Å (0.5%), and passes the marks that were set beforehand."], "members": [{"member": "ScCp2(OtBu) (Z = Cp)", "PBE0-D3(BJ)": 1.87}, {"member": "ScCl2(OtBu) (Z = Cl)", "PBE0-D3(BJ)": 1.813}, {"member": "Sc(OtBu)3 (Z = OtBu, tert-butoxo)", "PBE0-D3(BJ)": 1.871}]}]}